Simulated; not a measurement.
{"formula": "Yb3AuO6", "space_group": "P-1", "property": "relaxed structure and formation energy", "method": {"name": "r²SCAN", "program": "our DFT code", "known_error": "On oxides and halides in our tests, it missed measured formation enthalpies by 0.07 eV per atom and volumes by 1% on average. Its competing phases and elements may have used any of our builds. Put on one zero, their energies agreed within 0.13 meV per atom in nine of ten, but about one magnetic run in fifty ended in another state."}, "notes": ["A learned potential took the relaxation's first steps, and DFT finished it. No distortion of lower symmetry was looked for, except any that an order of spins or orbitals brings, so the crystal may be unstable against one.", "The values with spin–orbit coupling rest on a further run, with no atom moved and the spins started along c. All the others leave it out. In our tests on six compounds, our DFT code and VASP differed by 0.01 eV per atom on average in the coupling's effect on the formation energy.", "The hull is built from a list of measured and predicted phases of these elements, in the same method. Most of those were relaxed by a learned potential and then loosely by DFT, which in a few left the potential's cell as it was.", "In our tests the cohesive energies of 22 transition metals missed by 0.4 eV per atom on average, and a compound carries its elements' errors in proportion.", "A label such as Yb1 counts that element's sites, in the structure's order.", "The formation energy is relative to fcc Yb, fcc Au and O₂ molecules.", "Our list of phases has no other structure of this formula, so none was compared.", "r²SCAN binds trivalent Yb too weakly, by about 0.6 eV for each Yb atom beyond its usual error, and divalent YbCl₂ by 0.4, in our tests against measurement. It also puts Yb's filled 4f levels too high, which narrows the gap of a compound of divalent Yb or closes it.", "Its gap is called direct or indirect in the zone of the magnetic cell, which is twice as large as the crystal's primitive cell and folds its bands.", "Beside the open 4f shell of trivalent Ce, Eu or Yb, the gap in r²SCAN usually opens at the 4f levels, and was 4 to 8 times too narrow in our tests on five oxides.", "With spin–orbit coupling a gap in r²SCAN is usually too narrow, so it needn't be nearer the real one than the gap without.", "r²SCAN can choose the wrong magnetic order, or give one to a crystal that really has none."], "caution": "Some of these results are doubtful; see the notes after them.", "values": {"formation_energy_eV_per_atom": -2.684, "energy_above_hull_meV_per_atom": 0, "cohesive_energy_eV_per_atom": 5.34, "band_gap_eV": 0.51, "gap_is_direct": false, "least_direct_gap_eV": 0.6, "density_g_per_cm3": 10.39, "volume_Å3_per_atom": 12.98, "magnetic_order": "antiferromagnetic", "kind_of_order_is_decided_in_this_method": false, "net_moment_μB_per_formula_unit": 0.0, "formation_energy_with_spin_orbit_eV_per_atom": -2.729, "band_gap_with_spin_orbit_eV": 0.35, "dimensions_of_bonding": 3, "is_polar": false, "nearest_neighbours_Å": {"Au–O": 1.99, "Yb–O": 2.18}, "neighbours": {"Yb1": "6 O (2 at 2.22, 2 at 2.25 and 2 at 2.26 Å)", "Yb2": "7 O at 2.18 to 2.46 Å", "Au": "4 O (2 at 1.99 and 2 at 2.01 Å) [AuO₄ square, angles 86 to 94°]", "O1": "1 Au at 1.99 Å and 3 Yb (1 at 2.22, 1 at 2.28 and 1 at 2.30 Å)", "O2": "1 Au at 2.01 Å and 3 Yb (1 at 2.27, 1 at 2.30 and 1 at 2.46 Å)", "O3": "4 Yb at 2.18 to 2.31 Å"}, "shortest_distances_of_other_pairs_Å": {"Yb–Au": 3.16, "Yb–Yb": 3.51, "Au–Au": 3.51}, "lowest_mixture_of_other_formulas": [{"formula": "Yb2O3", "space_group": "Ia-3", "share_of_atoms": 0.5, "formation_energy_eV_per_atom": -3.469, "structure_is_from": "the Materials Project"}, {"formula": "YbAuO3", "space_group": "P2_1/m", "share_of_atoms": 0.5, "formation_energy_eV_per_atom": -1.835, "structure_is_by_analogy": true}], "energy_above_that_mixture_meV_per_atom": -32}, "structure": {"cell": {"a": 3.513, "b": 5.464, "c": 6.934, "alpha": 89.83, "beta": 77.19, "gamma": 88.88}, "sites": [["Yb", "1a", 0, 0, 0], ["Yb", "2i", 0.3868, 0.5305, 0.264], ["Au", "1b", 0, 0, 0.5], ["O", "2i", 0.1268, 0.2025, 0.7154], ["O", "2i", 0.1686, 0.6824, 0.6056], ["O", "2i", 0.4781, 0.2558, 0.03]], "relaxed_in": "r²SCAN", "before_relaxation": {"source": "a guess, made by putting other elements into another crystal's structure, and relaxing or resizing it with learned potentials", "space_group": "P-1", "cell": {"a": 3.481, "b": 5.467, "c": 6.943, "alpha": 89.41, "beta": 77.27, "gamma": 88.64}, "sites": [["Yb", "1a", 0, 0, 0], ["Yb", "2i", 0.3877, 0.5299, 0.2641], ["Au", "1b", 0, 0, 0.5], ["O", "2i", 0.1302, 0.2, 0.7147], ["O", "2i", 0.1695, 0.6804, 0.6044], ["O", "2i", 0.4759, 0.2566, 0.031]]}}, "notes_on_the_results": {"notes": ["The lowest orders that were compared lie within 1 meV per magnetic atom of each other, so in this method the crystal would order only below about 10 K, if at all, unless other pairs of spins couple more strongly.", "Through its 6 O, Yb1 shares edges with 6 Yb, and corners with 4 Yb (Yb–O–Yb 118 to 121°) and 2 Au. Through its 7 O, Yb2 shares edges with 7 Yb and 1 Au, and corners with 2 Yb and 3 Au. Through its 4 O, Au shares edges with 2 Yb, and corners with 8 Yb.", "The relaxed crystal is itself among the listed phases, one built by analogy with a form of Gd₃AuO₆.", "The magnetic order is undecided, since the lowest states are too close to rank with confidence.", "The gap depends on the order: in r²SCAN and on the same k-points, another state, with a net moment of 3.0 μB per formula unit, has a gap that is 0.10 eV narrower.", "Spin–orbit coupling changes the gap by at most a third, and on average narrows the direct gaps by under a third of the least one, so the bands are taken not to be inverted by it."]}, "run_times": {"relaxation_and_ground_state": ["The learned potential PET-MAD, first guess at the structure, which DFT may not use (10 atoms): 10 s on 4 vCPUs (Intel Xeon).", "Our DFT code, r²SCAN single point, 8 runs (10 atoms): from 17 s (96 k-points, light settings) to 62 s (96 k-points, spin-polarised, light settings) on 4 vCPUs (Intel Xeon), summing to 4.0 min.", "Our DFT code, r²SCAN single point, 20 runs (spin-polarised): from 9 s (20 atoms, 56 k-points, light settings) to 46 s (10 atoms, 352 k-points) on 16 vCPUs, summing to 7.0 min.", "Our DFT code, r²SCAN relaxation (10 atoms, 128 k-points, spin-polarised, 6 steps): 39 s on 16 vCPUs (Intel Xeon).", "Our DFT code, r²SCAN single point with band energies, 3 runs (20 atoms, spin-polarised): from 14 s (56 k-points, bands at 16 k-points) to 3.4 min (176 k-points, bands at 251 k-points) on 16 vCPUs, summing to 4.3 min.", "Our DFT code, r²SCAN+SOC single point with band energies, 2 runs (20 atoms, 56 k-points): 64 s (with a search for the band edges over many further k-points) and 2.3 min (bands at 16 k-points) on 16 vCPUs.", "Together these used 4.4 vCPU-hours."]}}